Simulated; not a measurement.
{"formula": "CsFeO2", "space_group": "Pbca", "property": "Bader charges", "method": {"name": "r²SCAN+U (U = 2.5 eV on Fe), with Bader's analysis of the density", "program": "our DFT code", "known_error": "In our tests on over 100 crystals, our DFT code's and VASP's mean charges of an element differed by 0.01 e in the median, and by about 0.3 e at most, in perchlorates, where our DFT code's match a calculation with all the electrons."}, "notes": ["A Bader charge is not an oxidation state: in a salt it's usually smaller, and in an alloy it also counts how the atoms share the space.", "Our own script averages the atoms' charges, and gives any maximum of the density on a bond between two like atoms of a non-metal or metalloid to those atoms.", "The remaining notes are on the crystal's structure and ground state.", "In our tests on oxides, the gap in r²SCAN with a U missed measured ones by 0.5 eV on average, and was about as often too wide as too narrow.", "r²SCAN+U can choose the wrong magnetic order, or give one to a crystal that really has none."], "values": {"mean_charges_e": {"Cs": 0.84, "Fe": 1.77, "O": -1.31}, "mean_basin_volumes_Å3": {"Cs": 31.3, "Fe": 9.5, "O": 16.6}}, "structure": {"cell": {"a": 5.916, "b": 11.891, "c": 16.835}, "sites": [["Cs", "8c", 0.1994, 0.2435, 0.1873], ["Cs", "8c", 0.2501, 0.0065, 0.5632], ["Fe", "8c", 0.216, 0.243, 0.4377], ["Fe", "8c", 0.2488, 0.0041, 0.8123], ["O", "8c", 0.0389, 0.512, 0.2302], ["O", "8c", 0.0712, 0.7269, 0.0172], ["O", "8c", 0.2026, 0.6071, 0.3892], ["O", "8c", 0.2134, 0.1448, 0.8601]], "relaxed_in": "r²SCAN+U (U = 2.5 eV on Fe)", "starting_structure": "a calculated one from the Materials Project"}, "ground_state": {"method": "r²SCAN+U", "program": "our DFT code", "energy_above_hull_meV_per_atom": 0, "magnetic_order": "antiferromagnetic"}, "run_times": {"this_property": ["Our DFT code, r²SCAN+U single point with Bader charges (64 atoms, 40 k-points, spin-polarised): 11 min on 16 vCPUs (Intel Xeon)."]}}